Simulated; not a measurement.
{"molecule": "Ti(OMe)4(SMe2)", "what": "The cross section and rate for the ionisation of (dimethyl sulfide)tetramethoxotitanium by electrons, with its polarisability, in the gas", "formula": "C6H18O4STi", "ligands": {"OMe": "methoxo", "SMe2": "dimethyl sulfide"}, "about": "Each species is calculated as one molecule in vacuum, in its lowest form found. Molecules are chosen to fill series, and some have never been made.", "series": ["The ions of M(OMe)4(SMe2), in the gas", "The ions of Ti(SMe2)X4, in the gas", "The ions of Ti(OMe)4L (L neutral), in the gas"], "method": {"structure": "The lowest form found of the neutral, a singlet, from starts that the learned potential OrbMol-v2 proposed. It was relaxed in ωB97X-D3(BJ), in PySCF.", "cross_section": "The binary-encounter-Bethe (BEB) model of Kim and Rudd (Phys. Rev. A 50, 3954), a formula with no fitted constant, on the binding and kinetic energies of Hartree–Fock orbitals from PySCF 2.15.1. Those are in def2-TZVP. The level with the largest share (93%) of the orbital that ωB97X-D3(BJ)'s ion lacks is moved to ωB97M-V's vertical ionisation energy, as is any that lies above that, and the others keep Hartree–Fock's energies, which are often too deep. The rates depend strongly on those levels, so they're rougher than the peak. It's the total over all the ions that a collision gives, but leaves out excitation followed by autoionisation. Orbitals of like energies are listed together. Atoms beyond Ne have that basis uncontracted, and SBKJC core potentials, after Huo and Kim (Chem. Phys. Lett. 319, 576). Ionisation from those cores is left out.", "on_G₀W₀'s_levels": "The same sum, on ωB97X-D3(BJ)'s orbitals in that basis, with their binding energies from PySCF's G₀W₀ (density-fitted, by analytic continuation), and with no level moved. Each estimates a band of the photoelectron spectrum, without spin–orbit coupling, though beyond about 20 eV a real band often breaks up into satellites. Levels that DFT puts deeper than 40 eV only keep DFT's energies, and are marked so. A level's make-up is Löwdin's, in the free atoms' orbitals.", "dipole_and_polarisability": "ωB97M-V without its VV10 term, in PySCF, with all electrons in x2c-TZVPPall and diffuse functions. The polarisability is the electronic part alone, from the dipole in small static fields."}, "checks_against_measurements": ["On 1 measured peak cross section of a transition metal's compound, BEB on Hartree–Fock's levels is off by 0.30 Å² (2.0%), but that is too few to judge. BEB on G₀W₀'s levels is off by 9.7%.", "The rates, and the cross sections away from the peak, aren't checked.", "On 23 measured first photoelectron bands of transition metals' compounds (mostly closed shells), G₀W₀ is off by a mean of 0.25 eV (2.6%) and at most 0.7 eV, which passes the limit of 5% that was set beforehand. Their deeper levels aren't checked.", "On 16 measured polarisabilities (of hydrides, halides, three metallocenes and OsO4), ωB97M-V is off by a mean of 0.31 Å³ (3.6%), which passes the limit of 6% that was set beforehand, as do its trends. It had no case like this one, so this counts as unchecked."], "vertical_ionisation_energy_eV": {"ωB97M-V": 8.71, "PBE0-D3(BJ)": 8.33, "r²SCAN-D4": 7.99, "B2GP-PLYP-D3(BJ)": 8.6}, "Hartree–Fock_orbitals_[binding_eV,kinetic_eV,electrons]": [[9.8, 28.1, 2, "moved to the ionisation energy"], [11.3, 55.2, 4], [11.8, 49.0, 6], [12.2, 48.0, 4], [12.4, 46.3, 2], [12.6, 38.8, 2], [13.7, 29.2, 2], [15.4, 27.7, 2], [15.7, 37.3, 6], [16.1, 38.6, 6], [16.4, 36.1, 4], [16.7, 43.1, 4], [16.9, 37.8, 6], [17.1, 32.3, 2], [17.1, 36.9, 2], [22.2, 25.2, 2], [24.3, 43.5, 8], [26.0, 34.0, 2], [29.3, 22.1, 2], [35.3, 71.7, 8], [52.6, 66.1, 6], [82.9, 37.7, 2], [306.4, 436.0, 12], [558.4, 794.4, 8]], "BEB_cross_section_Å²": {"10 eV": 0.258, "12 eV": 0.8, "15 eV": 3.15, "20 eV": 8.93, "30 eV": 18.4, "50 eV": 26.9, "70 eV": 29.3, "100 eV": 29.1, "200 eV": 23.8, "500 eV": 14.3, "1000 eV": 8.76}, "its_peak": {"eV": 82, "Å²": 29.5}, "BEB_rate_coefficient_for_Maxwellian_electrons_m³_per_s": {"kT = 2 eV": {"value": 5.8e-16, "with_the_methods'_highest_and_lowest_ionisation_energies": [5.8e-16, 7.7e-16]}, "kT = 3 eV": {"value": 4.7e-15, "with_the_methods'_highest_and_lowest_ionisation_energies": [4.7e-15, 5.5e-15]}, "kT = 5 eV": {"value": 3.3e-14, "with_the_methods'_highest_and_lowest_ionisation_energies": [3.3e-14, 3.5e-14]}, "kT = 10 eV": {"value": 1.8e-13, "with_the_methods'_highest_and_lowest_ionisation_energies": [1.8e-13, 1.9e-13]}}, "on_G₀W₀'s_levels": {"G₀W₀_levels_[binding_eV,kinetic_eV,electrons,make-up]": [[8.9, 33.3, 2, "65% S 3p"], [9.7, 59.1, 4, "77% O 2p"], [10.1, 57.3, 2, "72% O 2p"], [10.4, 51.4, 4, "58% O 2p"], [10.7, 54.1, 4, "53% O 2p"], [10.9, 53.3, 2, "50% O 2p"], [11.6, 30.2, 2, "43% S 3p, 23% C 2p"], [12.9, 30.0, 2, "55% C 2p, 21% H 1s"], [14.3, 28.6, 2, "59% C 2p, 36% H 1s"], [14.4, 41.1, 6, "41% C 2p, 29% O 2p"], [14.8, 33.2, 4, "49% C 2p, 25% H 1s"], [14.8, 38.2, 6, "43% C 2p, 28% O 2p"], [14.9, 48.3, 2, "40% O 2p, 32% C 2p"], [15.2, 39.1, 6, "40% C 2p, 31% O 2p"], [15.3, 36.4, 2, "41% C 2p, 30% O 2p"], [15.5, 29.4, 4, "46% C 2p, 22% H 1s"], [19.6, 26.4, 2, "30% S 3s, 24% H 1s"], [21.4, 45.7, 8, "36% C 2s, 32% H 1s"], [22.9, 34.9, 2, "52% C 2s, 35% H 1s"], [25.1, 22.0, 2, "37% S 3s, 32% C 2s"], [29.6, 71.7, 8, "64% O 2s"], [44.7, 64.9, 6, "96% Ti 3p", "DFT's"], [69.9, 37.0, 2, "96% Ti 3s", "DFT's"], [280.3, 435.6, 12, "99% C 1s", "DFT's"], [522.2, 793.8, 8, "100% O 1s", "DFT's"]], "BEB_cross_section_Å²": {"10 eV": 0.242, "12 eV": 1.79, "15 eV": 4.93, "20 eV": 12.5, "30 eV": 23.4, "50 eV": 32.5, "70 eV": 34.7, "100 eV": 34.1, "200 eV": 27.5, "500 eV": 16.4, "1000 eV": 9.98}, "its_peak": {"eV": 77, "Å²": 34.8}, "BEB_rate_coefficient_for_Maxwellian_electrons_m³_per_s": {"kT = 2 eV": 9.2e-16, "kT = 3 eV": 7.2e-15, "kT = 5 eV": 4.6e-14, "kT = 10 eV": 2.4e-13}, "agreement": "Its first level, at 8.94 eV, is 3% above ωB97M-V's vertical ionisation energy. Its peak is 18% above that on Hartree–Fock's levels, and its rate at kT = 3 eV is 53% above theirs."}, "in_ωB97M-V": {"dipole_moment_D": 1.05, "mean_polarisability_Å³": 23.4}, "atoms_in_ωB97X-D3(BJ)_Å": "Ti 0.000 0.000 0.000; C 0.423 2.847 0.698; O 0.855 1.517 0.577; H -0.594 2.979 0.287; H 1.107 3.523 0.154; H 0.412 3.155 1.760; C -0.379 -2.565 1.598; O -0.429 -1.200 1.292; H 0.541 -3.033 1.202; H -0.398 -2.708 2.693; H -1.245 -3.099 1.168; C -0.206 -0.407 -2.923; O 0.430 -0.561 -1.679; H 0.418 0.206 -3.599; H -1.189 0.084 -2.812; H -0.355 -1.394 -3.396; C -2.906 0.567 0.263; O -1.638 0.683 -0.327; H -3.216 1.533 0.699; H -3.654 0.276 -0.495; H -2.897 -0.194 1.064; C 3.463 0.060 -0.605; S 2.496 -1.062 0.402; C 2.878 -0.448 2.042; H 3.170 1.094 -0.380; H 3.215 -0.167 -1.650; H 4.538 -0.091 -0.435; H 2.599 0.612 2.107; H 2.268 -1.024 2.752; H 3.943 -0.592 2.277", "run_times": ["ωB97X-D3(BJ) relaxations of a neutral species, with its vibrations, and its single points in four functionals and with spin–orbit coupling, and its ions at that structure, its Hartree–Fock orbitals and its dipole in small fields, in PySCF (30 atoms): 2,275 s on 16 vCPUs (AMD EPYC).", "ωB97X-D3(BJ) single points of a neutral and its cation, with the neutral's Hartree–Fock orbitals and G0W0 levels, in PySCF (30 atoms): 384 s on 16 vCPUs (AMD EPYC)."]}